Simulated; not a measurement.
{"formula": "Pa8TiS17", "space_group": "C2/m", "property": "electric field gradients and quadrupole couplings", "method": {"name": "r²SCAN", "program": "dft", "known_error": "In our tests on 74 crystals, none a known magnet or with a U, 83 quadrupole couplings lay typically 10% from the measured ones, but small ones can be far off, and in four salts with nearly degenerate d orbitals Fe's Mössbauer splittings were mostly 1.6 to 3 times too large."}, "notes": ["The gradients are for atoms at rest. Vzz is the tensor's principal value of largest size. A coupling is the size of eQVzz/h, for the isotope's tabulated quadrupole moment Q (Stone, IAEA, INDC(NDS)-0833, 2021). A site's number counts its element's sites in the structure's order.", "Spin–orbit coupling is left out, which can move the gradients at and beside Pa. In our tests it moved some heavy elements' by next to nothing, and Bi's in Bi₂Se₃ by over half.", "The gradients are those of the magnetic state, whose order, uneven filling of the orbitals or slight distortion can give a site a gradient or an asymmetry that the structure's symmetry forbids. Where it makes a site's atoms differ, the largest is given. An NQR line leaves out the hyperfine field of that order, which would split it.", "The remaining notes are on the crystal's structure and ground state.", "Few compounds of Pa have been made, so a missing competing phase is likelier than usual.", "A partly filled 5f shell has several states in r²SCAN, and a calculation can end in one that is up to 0.1 eV per atom above the lowest, with another gap and another ranking of the magnetic orders.", "r²SCAN puts the filled 5f levels of protactinium too high and the empty ones too low, which can close a gap, and then makes its magnetic order unreliable.", "Without a U, r²SCAN can turn an insulating sulfide or selenide with moments into a metal, as r²SCAN did GaV₄S₈ in our tests, though most such metals had no gap in HSE06 either.", "r²SCAN can give a metal moments that are too large, or that the real one lacks, and can choose the wrong order."], "caution": "Some of these results are doubtful; see the notes after them.", "values": {"sites": {"Pa1": {"Vzz_1e21_V_per_m2": null}, "Pa2": {"Vzz_1e21_V_per_m2": null}, "Pa3": {"Vzz_1e21_V_per_m2": null}, "Ti": {"Vzz_1e21_V_per_m2": -5.52, "asymmetry": 0.08, "Vzz_axis": "at 12° to its shortest bond (to S)", "isotope": "49Ti", "quadrupole_coupling_size_MHz": 33.0, "highest_NQR_line_MHz": 7.06}, "S1": {"Vzz_1e21_V_per_m2": 0.86, "asymmetry": 0.83, "isotope": "33S", "quadrupole_coupling_size_MHz": 1.44, "highest_NQR_line_MHz": 0.795}, "S2": {"Vzz_1e21_V_per_m2": -1.61, "asymmetry": 0.39, "isotope": "33S", "quadrupole_coupling_size_MHz": 2.7, "highest_NQR_line_MHz": 1.38}, "S3": {"Vzz_1e21_V_per_m2": 1.66, "asymmetry": 0.35, "isotope": "33S", "quadrupole_coupling_size_MHz": 2.79, "highest_NQR_line_MHz": 1.42}, "S4": {"Vzz_1e21_V_per_m2": -1.96, "asymmetry": 0.75, "isotope": "33S", "quadrupole_coupling_size_MHz": 3.29, "highest_NQR_line_MHz": 1.8}, "S5": {"Vzz_1e21_V_per_m2": 0.53, "asymmetry": 0.29, "isotope": "33S", "quadrupole_coupling_size_MHz": 0.893, "highest_NQR_line_MHz": 0.453}, "S6": {"Vzz_1e21_V_per_m2": -1.27, "asymmetry": 0.87, "isotope": "33S", "quadrupole_coupling_size_MHz": 2.13, "highest_NQR_line_MHz": 1.19}, "S7": {"Vzz_1e21_V_per_m2": -1.19, "asymmetry": 0.63, "isotope": "33S", "quadrupole_coupling_size_MHz": 2.01, "highest_NQR_line_MHz": 1.07}}}, "structure": {"cell": {"a": 13.366, "b": 8.499, "c": 10.469, "beta": 100.99}, "sites": [["Pa", "4i", 0.2031, 0, 0.459], ["Pa", "4i", 0.316, 0, 0.9827], ["Pa", "8j", 0.0588, 0.2419, 0.702], ["Ti", "2a", 0, 0, 0], ["S", "2c", 0, 0, 0.5], ["S", "4i", 0.0605, 0, 0.2301], ["S", "4i", 0.212, 0, 0.7244], ["S", "4i", 0.3028, 0, 0.2472], ["S", "4i", 0.4817, 0, 0.8329], ["S", "8j", 0.1277, 0.3045, 0.466], ["S", "8j", 0.1325, 0.1918, 0.9712]], "relaxed_in": "r²SCAN", "starting_structure": "a guess, made by putting other elements into another crystal's structure, and relaxing or resizing it with learned potentials"}, "ground_state": {"method": "r²SCAN", "program": "dft", "energy_above_hull_meV_per_atom": 0, "magnetic_order": "ferromagnetic"}, "notes_on_the_results": {"notes": ["In 10²¹ V/m², Vzz comes out as +5.68 (asymmetry 0.88) at Pa1, +7.3 (asymmetry 0.23) at Pa2 and +6.54 (asymmetry 0.43) at Pa3. That isn't given as a value, since the f shell may be partly filled, and this calculation can't be relied on for which of its orbitals are filled.", "At S1, S2, S3, S4, S5, S6 and S7, a coarser mesh of k-points may change the gradient by up to a quarter, or by 0.04 × 10²¹ V/m² where it is small.", "Where the asymmetry is near 1, Vzz's sign and axis say little.", "The remaining notes are on the crystal's structure and ground state.", "The ground state's moments on protactinium are the spins alone, without the orbital moments that spin–orbit coupling brings. The real moments on protactinium, and their order, may be quite different, or they may vanish.", "Spin–orbit coupling takes the ground state's density of states at the Fermi level from 0.33 to 0.65 per eV per atom. So large a change may come from a sharp peak, and is then unreliable."]}, "run_times": {"this_property": ["r²SCAN single point with electric field gradients, 2 runs (26 atoms, spin-polarised): 1.7 min (96 k-points) and 8.8 min (192 k-points) on 16 vCPUs."]}}